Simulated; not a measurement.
{"formula": "LiCaAlSi2", "space_group": "I-4m2", "property": "relaxed structure and formation energy", "method": {"name": "r²SCAN", "program": "dft", "known_error": "On alloys and other crystals with few anions or none in our tests, it missed measured formation enthalpies by 0.05 eV per atom and volumes by 1.5% on average. Its competing phases and elements may have used any of our builds. Put on one zero, their energies agreed within 0.13 meV per atom in nine of ten, but about one magnetic run in fifty ended in another state."}, "notes": ["A learned potential took the relaxation's first steps, and DFT finished it. No distortion of lower symmetry was looked for, except any that an order of spins or orbitals brings, so the crystal may be unstable against one.", "The hull is built from a list of measured and predicted phases of these elements, in the same method. Most of those were relaxed by a learned potential and then loosely by DFT, which in a few left the potential's cell as it was.", "The states at the Fermi level are averaged over about 0.1 eV.", "The formation energy is relative to bcc Li, fcc Ca, fcc Al and diamond Si.", "Our list of phases has no other structure of this formula, so none was compared."], "structure": {"cell": {"a": 4.192, "c": 10.567}, "sites": [["Li", "2a", 0, 0, 0], ["Ca", "2c", 0, 0.5, 0.25], ["Al", "2b", 0, 0, 0.5], ["Si", "4f", 0, 0.5, 0.6383]], "relaxed_in": "r²SCAN", "before_relaxation": {"source": "a calculated one from the Alexandria database", "space_group": "I-4m2", "cell": {"a": 4.206, "c": 10.571}, "sites": [["Li", "2a", 0, 0, 0], ["Ca", "2c", 0, 0.5, 0.25], ["Al", "2b", 0, 0, 0.5], ["Si", "4f", 0, 0.5, 0.6382]]}}, "values": {"formation_energy_eV_per_atom": -0.404, "energy_above_hull_meV_per_atom": 0, "cohesive_energy_eV_per_atom": 3.72, "band_gap_eV": 0.0, "states_at_fermi_level_per_eV_per_atom": 0.23, "unenhanced_sommerfeld_coefficient_mJ_per_K2_per_mol_of_atoms": 0.54, "density_g_per_cm3": 2.33, "volume_Å3_per_atom": 18.57, "magnetic_order": "none", "dimensions_of_bonding": 3, "is_polar": false, "nearest_neighbours_Å": {"Si–Si": 2.36, "Al–Si": 2.56, "Li–Si": 2.56, "Ca–Si": 3.19}, "neighbours": {"Li": "4 Si at 2.56 Å, 4 Al at 2.96 Å and 4 Ca at 3.37 Å", "Ca": "8 Si at 3.19 Å, 4 Li at 3.37 Å and 4 Al at 3.37 Å", "Al": "4 Si at 2.56 Å, 4 Li at 2.96 Å and 4 Ca at 3.37 Å", "Si": "1 Si at 2.36 Å, 2 Li at 2.56 Å, 2 Al at 2.56 Å and 4 Ca at 3.19 Å"}, "lowest_mixture_of_other_formulas": [{"formula": "LiAlSi", "space_group": "F-43m", "share_of_atoms": 0.343, "formation_energy_eV_per_atom": -0.254, "structure_is_from": "the Materials Project"}, {"formula": "LiCa2Si3", "space_group": "Pnnm", "share_of_atoms": 0.343, "formation_energy_eV_per_atom": -0.516, "structure_is_from": "the Materials Project"}, {"formula": "LiCa2AlSi2", "space_group": "Ibam", "share_of_atoms": 0.171, "formation_energy_eV_per_atom": -0.513, "structure_is_from": "Alexandria"}, {"formula": "CaAl2Si2", "space_group": "P-3m1", "share_of_atoms": 0.143, "formation_energy_eV_per_atom": -0.356, "structure_is_from": "the Materials Project"}], "energy_above_that_mixture_meV_per_atom": -2}, "notes_on_the_results": {"notes": ["The relaxed crystal is itself among the listed phases, one from Alexandria.", "No moments survive from a start with parallel spins.", "Its electrons could fill whole bands, but these overlap the next by at least 1.05 eV."]}, "run_times": {"relaxation_and_ground_state": ["The learned potential PET-MAD, first guess at the structure, which DFT may not use (5 atoms): 8 s on 4 vCPUs (AMD EPYC).", "r²SCAN single point, 4 runs (5 atoms): from 3 s (400 k-points, light settings) to 8 s (400 k-points, spin-polarised, light settings) on 4 vCPUs, summing to 24 s.", "r²SCAN relaxation (5 atoms, 400 k-points, 6 steps): 6 s on 4 vCPUs (AMD EPYC).", "r²SCAN single point with band energies (5 atoms, 512 k-points, bands at 210 k-points): 15 s on 4 vCPUs (Intel Xeon).", "Together these used 3.5 vCPU-minutes."]}}